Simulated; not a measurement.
{"formula": "BP", "crystal": "BP", "space_group": "F-43m", "property": "how much a point defect lowers the lattice thermal conductivity", "of": {"defect": "Na between the atoms", "charge": 1, "unpaired_electrons": 0, "masses_amu": {"Na": 23.0}, "1e20_per_cm3_as_percent_of_the_atoms": 0.12}, "series": ["Defects between the atoms in BP, at a charge of +1, as scatterers of heat", "Na between the atoms in BP, at each charge, as a scatterer of heat", "Na between the atoms in different crystals, at a charge of +1, as a scatterer of heat"], "method": {"programs": "VASP 6.6.1 for the forces, phono3py 4.13 for three-phonon scattering and the Boltzmann equation, FourPhonon 1.3 for four-phonon scattering, and our own scripts for the sum over the three lowest branches, isotope scattering (by Tamura's formula), relaxations, force constants and T-matrix", "steps": ["The defect's spin and starting structure were taken from a separate search of ours in VASP, among several structures. By that search's energies in r²SCAN, set against HSE06's band edges, this is its stable charge for Fermi levels from 0 to 1.91 eV above the valence-band top, in a gap of 1.96 eV.", "It was relaxed in r²SCAN in supercells of 64 and 216 sites, and from r²SCAN's structure in HSE06 and in PBEsol in 64, each at that method's own lattice constants, in a uniform background charge. Since one k-point can distort a defect in the small supercell, r²SCAN relaxed it there with 4 symmetric ones, and the force that one alone then leaves was taken out of the other two methods' relaxations. Its distances and stretching constants are given for the large supercell in r²SCAN, and for the small one in the other two.", "In each of those, force constants were calculated for the guest and its first neighbours, and for any far-moved or spin-bearing atoms and their neighbours, by moves of ±0.02 Å, with symmetry used for equivalent atoms. HSE06 and PBEsol take the change from the small supercell to the large one from r²SCAN. Further out, to about 9 Å, the change in the force constants comes from the defect's strain and the pure crystal's third-order constants.", "Each phonon's rate of scattering is the T-matrix's, which holds to all orders for one defect in an endless crystal (after Mingo and others, 2010). It's averaged over the defect's orientations, multiplied by the concentration, and added to the phonon's other rates. A rate that is given for a frequency is a weighted mean over the phonons within about 12% of it, each scaled to it as the fourth power (or within about 20% and as the square, for the pure crystal's). So near a sharp resonance it can be far from the rate at that very frequency. Mass and bonds interfere, so their separate parts don't add up to the whole. A resonance here is a frequency at which one scattering channel's phase shift rises through an odd multiple of π/2, where that channel scatters as strongly as it can. It may be sharp or very broad, and is counted only if the shift goes on by at least 0.1π before it falls back. The shifts are found with the crystal's spectrum smoothed over about 0.2% of its highest frequency, so a resonance that needs a sharper feature of that spectrum, such as a flat band's edge, isn't counted. In 200 tests on coarser grids of frequencies and wavevectors, 96% gave the same result within 3%. In the others the lowest resonance moved by up to 60%, or was found on only one grid.", "The pure crystal was relaxed in each method, at 0 K and with no thermal expansion. HSE06's was relaxed in r²SCAN with the hybrid's change in the forces and stress added, as found in a supercell of 64 atoms.", "Its harmonic force constants come from moving each atom by ±0.02 Å, in r²SCAN in a supercell of 216 atoms. HSE06's and PBEsol's are those, plus the method's own difference from r²SCAN in 64 atoms. Each supercell has one k-point, away from Γ, and a cutoff of 420 eV. The dipoles' long-range part has VASP's Born charges in PBEsol, and the electronic permittivity in r²SCAN from our DFT code.", "Its third- and fourth-order constants were fitted to the forces in small, randomly shaken supercells, in r²SCAN and in PBEsol. HSE06 has no fit of its own. It takes r²SCAN's, with the third order multiplied by 1.04, the ratio of the two methods' cubic forces in one shaken supercell.", "The conductivity is the lattice's alone, with three-phonon, four-phonon and natural isotope scattering, and is a mean over directions unless one is named. Relaxation times were summed over a mesh of 29,791 wavevectors, except in the three lowest branches, which our own script summed over 6,000 distinct ones that crowd towards Γ. There the three- and four-phonon rates are interpolated, with the three-phonon ones near Γ calculated on meshes two and four times as fine. For longer waves than were calculated, both are taken to fall as the square of the frequency. What the full solution of the Boltzmann equation adds to the relaxation times' result was taken from a mesh of 9,261 wavevectors, and the tunnelling between branches was added."], "known_error": "This method missed our pass mark against measurements at 300 K. For 11 impurities that give few free carriers, r²SCAN's added thermal resistivity is typically off by a factor of 1.6, either way, where the mark was 1.5. The worst three are off by 2.5 to 3, and the conductivity itself typically by 22%. Of 21 pairs of their samples that differ clearly, 15 are in the right order. A twelfth impurity gave no result. No interstitial is in that check. It's much worse for dopants that give free carriers. For five in Si, 3C-SiC and GaN, the measured added resistivity is typically four times r²SCAN's, and can be far more, probably because the carriers' own scattering is left out. So these values aren't those of a crystal with that many free carriers. The change in the force constants is cut off beyond the nearest atoms, in every method alike. Against r²SCAN's own forces for a frozen sound wave, on ten dopants, that put the bonds' part of the scattering off by about 10% in the middle of the acoustic band, and by a typical factor of 1.5 (2.7 at worst) at the lowest frequencies tested, either way. Against published calculations of 12 defects, r²SCAN's added resistivity is within 40% for nine. For three shallow dopants it's about two to four times smaller than theirs, which we haven't explained."}, "results": {"r²SCAN": {"mean_conductivity_at_300_K_without_free_carriers_W_per_m_K": {"pure": 452, "1e17 per cm³": 451, "1e18 per cm³": 444, "1e19 per cm³": 392, "1e20 per cm³": 225, "1e21 per cm³": 88.5}, "defects_per_cm3_that_lower_it_by": {"a tenth": 7e+18, "half": 9.9e+19}, "with_1e20_defects_per_cm3": {"fall_at_300_K_percent": 50, "added_thermal_resistivity_at_300_K_m_K_per_kW": 2.2, "conductivity_at_300_K_with_part_of_the_scattering_W_per_m_K": {"the change of the bonds alone, as if the guest had no mass": 268}, "other_conductivities_W_per_m_K": {"at 200 K": {"pure": 903, "with_defects": 376}, "at 400 K": {"pure": 297, "with_defects": 169}, "at 600 K": {"pure": 177, "with_defects": 118}, "with boundaries that limit free paths to 20 nm, at 300 K": {"pure": 34.1, "with_defects": 25.3}, "with boundaries that limit free paths to 100 nm, at 300 K": {"pure": 105, "with_defects": 58.0}, "with boundaries that limit free paths to 1000 nm, at 300 K": {"pure": 272, "with_defects": 125}}, "below_which_half_of_the_heat_is_carried_by_relaxation_times_at_300_K": {"frequency_THz": {"pure": 5.7}, "free_path_nm": {"pure": 540}}, "mean_scattering_rates_of_phonons_at_300_K_per_ns": {"1.5 THz": {"by_the_defects": 0.053, "by_their_bonds_alone": 0.033, "in_the_pure_crystal": 2.3}, "2 THz": {"by_the_defects": 0.17, "by_their_bonds_alone": 0.11, "in_the_pure_crystal": 4.8}, "3 THz": {"by_the_defects": 0.94, "by_their_bonds_alone": 0.56, "in_the_pure_crystal": 7.2}, "4 THz": {"by_the_defects": 3.4, "by_their_bonds_alone": 1.8, "in_the_pure_crystal": 6.8}, "6 THz": {"by_the_defects": 30, "by_their_bonds_alone": 12, "in_the_pure_crystal": 15}, "8 THz": {"by_the_defects": 100, "by_their_bonds_alone": 65, "in_the_pure_crystal": 36}}}, "lowest_resonance": "none up to 12 THz, below which over 90% of the pure crystal's heat is carried", "the_guest's_neighbours": [{"to": "4 B", "distance_Å": 2.1, "stretching_constant_eV_per_Å2": 8.0}, {"to": "6 P", "distance_Å": 2.38, "stretching_constant_eV_per_Å2": 6.7}], "principal_stiffnesses_against_moving_that_atom_alone_eV_per_Å2": {"Na": [20.8, 20.8, 20.8]}}, "HSE06": {"mean_conductivity_at_300_K_without_free_carriers_W_per_m_K": {"pure": 513, "1e17 per cm³": 512, "1e18 per cm³": 503, "1e19 per cm³": 438, "1e20 per cm³": 246, "1e21 per cm³": 97.8}, "defects_per_cm3_that_lower_it_by": {"a tenth": 6.2e+18, "half": 8.9e+19}, "with_1e20_defects_per_cm3": {"fall_at_300_K_percent": 52, "added_thermal_resistivity_at_300_K_m_K_per_kW": 2.1, "conductivity_at_300_K_with_part_of_the_scattering_W_per_m_K": {"the change of the bonds alone, as if the guest had no mass": 295}, "other_conductivities_W_per_m_K": {"at 200 K": {"pure": 1010, "with_defects": 412}, "at 400 K": {"pure": 339, "with_defects": 184}, "at 600 K": {"pure": 202, "with_defects": 129}, "with boundaries that limit free paths to 20 nm, at 300 K": {"pure": 35.3, "with_defects": 26.3}, "with boundaries that limit free paths to 100 nm, at 300 K": {"pure": 112, "with_defects": 61.1}, "with boundaries that limit free paths to 1000 nm, at 300 K": {"pure": 305, "with_defects": 134}}, "below_which_half_of_the_heat_is_carried_by_relaxation_times_at_300_K": {"frequency_THz": {"pure": 5.9}, "free_path_nm": {"pure": 550}}, "mean_scattering_rates_of_phonons_at_300_K_per_ns": {"1.5 THz": {"by_the_defects": 0.048, "by_their_bonds_alone": 0.029, "in_the_pure_crystal": 2.2}, "2 THz": {"by_the_defects": 0.16, "by_their_bonds_alone": 0.093, "in_the_pure_crystal": 4.2}, "3 THz": {"by_the_defects": 0.87, "by_their_bonds_alone": 0.49, "in_the_pure_crystal": 6.2}, "4 THz": {"by_the_defects": 3.2, "by_their_bonds_alone": 1.6, "in_the_pure_crystal": 6.6}, "6 THz": {"by_the_defects": 28, "by_their_bonds_alone": 11, "in_the_pure_crystal": 12}, "8 THz": {"by_the_defects": 97, "by_their_bonds_alone": 63, "in_the_pure_crystal": 32}}}, "lowest_resonance": "none up to 12 THz, below which over 90% of the pure crystal's heat is carried", "the_guest's_neighbours": [{"to": "4 B", "distance_Å": 2.08, "stretching_constant_eV_per_Å2": 8.2}, {"to": "6 P", "distance_Å": 2.37, "stretching_constant_eV_per_Å2": 7.0}], "principal_stiffnesses_against_moving_that_atom_alone_eV_per_Å2": {"Na": [20.9, 20.9, 20.9]}}, "PBEsol": {"mean_conductivity_at_300_K_without_free_carriers_W_per_m_K": {"pure": 475, "1e17 per cm³": 474, "1e18 per cm³": 466, "1e19 per cm³": 407, "1e20 per cm³": 229, "1e21 per cm³": 90.3}, "defects_per_cm3_that_lower_it_by": {"a tenth": 6.3e+18, "half": 9e+19}, "with_1e20_defects_per_cm3": {"fall_at_300_K_percent": 52, "added_thermal_resistivity_at_300_K_m_K_per_kW": 2.3, "conductivity_at_300_K_with_part_of_the_scattering_W_per_m_K": {"the change of the bonds alone, as if the guest had no mass": 274}, "other_conductivities_W_per_m_K": {"at 200 K": {"pure": 938, "with_defects": 383}, "at 400 K": {"pure": 314, "with_defects": 171}, "at 600 K": {"pure": 187, "with_defects": 120}, "with boundaries that limit free paths to 20 nm, at 300 K": {"pure": 33.5, "with_defects": 24.9}, "with boundaries that limit free paths to 100 nm, at 300 K": {"pure": 104, "with_defects": 57.0}, "with boundaries that limit free paths to 1000 nm, at 300 K": {"pure": 280, "with_defects": 124}}, "below_which_half_of_the_heat_is_carried_by_relaxation_times_at_300_K": {"frequency_THz": {"pure": 5.5}, "free_path_nm": {"pure": 600}}, "mean_scattering_rates_of_phonons_at_300_K_per_ns": {"1.5 THz": {"by_the_defects": 0.058, "by_their_bonds_alone": 0.036, "in_the_pure_crystal": 2.5}, "2 THz": {"by_the_defects": 0.19, "by_their_bonds_alone": 0.11, "in_the_pure_crystal": 4.5}, "3 THz": {"by_the_defects": 1.1, "by_their_bonds_alone": 0.61, "in_the_pure_crystal": 5.9}, "4 THz": {"by_the_defects": 4.0, "by_their_bonds_alone": 2.1, "in_the_pure_crystal": 6.4}, "6 THz": {"by_the_defects": 39, "by_their_bonds_alone": 16, "in_the_pure_crystal": 13}, "8 THz": {"by_the_defects": 100, "by_their_bonds_alone": 73, "in_the_pure_crystal": 41}}}, "lowest_resonance": "none up to 12 THz, below which over 90% of the pure crystal's heat is carried", "the_guest's_neighbours": [{"to": "4 B", "distance_Å": 2.08, "stretching_constant_eV_per_Å2": 7.9}, {"to": "6 P", "distance_Å": 2.37, "stretching_constant_eV_per_Å2": 6.7}], "principal_stiffnesses_against_moving_that_atom_alone_eV_per_Å2": {"Na": [19.9, 19.9, 19.9]}}}, "agreement": "At 300 K, 1e20 of these defects per cm³ lower the mean conductivity by 50% in r²SCAN, 52% in HSE06 and 52% in PBEsol. So the methods agree closely on the added resistivity, whose largest value is 1.07 times the smallest. None of them has a resonance in the range that was searched.", "structure": {"host": {"cell_in_Å": {"r²SCAN": {"a": 4.532}, "HSE06": {"a": 4.516}, "PBEsol": {"a": 4.521}}, "sites_in_r²SCAN": [["B", "4a", 0.0, 0.0, 0.0], ["P", "4c", 0.25, 0.25, 0.25]], "starting_structure": "a measured one from the Crystallography Open Database"}, "the_guest's_place_in_r²SCAN_as_fractions_of_the_cell": [0.25, 0.249, 0.75], "nearby_atoms_in_r²SCAN_in_Å_from_the_guest_with_x_along_a_and_y_in_the_plane_of_a_and_b": [["Na", 0.0, 0.0, 0.0], ["B", -1.21, -1.21, 1.21], ["B", 1.21, 1.21, 1.21], ["B", -1.21, 1.21, -1.21], ["B", 1.21, -1.21, -1.21], ["P", 0.0, 0.0, 2.38], ["P", -2.38, 0.0, 0.0], ["P", 0.0, 2.38, 0.0], ["P", 0.0, -2.38, 0.0], ["P", 2.38, 0.0, 0.0], ["P", 0.0, 0.0, -2.38]]}, "notes": {"on all the methods": ["These values are for this defect alone, spread at random, with no clusters or precipitates. The higher concentrations may be far more than the crystal can dissolve.", "A charged defect comes with free carriers or with other defects that balance its charge, and their own scattering is left out, as is any heat that carriers conduct. For a shallow dopant, the free carriers can scatter more than the dopant does.", "Spin–orbit coupling is left out.", "In r²SCAN, the added resistivity at 1e20 per cm³ changes by 0.15% without the finest mesh of wavevectors, by relaxation times.", "The pure crystal's own force constants and scattering rates were calculated once beforehand, in 77 core-hours, which the runs below leave out.", "VASP prints its BRMIX warning once in a charged cell's first, rough run, since that starts from neutral atoms' density. That one is harmless."]}, "run_times": ["r²SCAN relaxation in VASP (65 atoms): 260 s on 32 vCPUs (AMD EPYC).", "r²SCAN relaxation in VASP, 2 runs (65 to 217 atoms): 142 to 1,456 s each on 16 vCPUs (Intel Xeon).", "r²SCAN force constants in VASP, 4 runs (65 to 217 atoms): 474 to 1,330 s each on 16 vCPUs (AMD EPYC, Intel Xeon).", "the change in the force constants, and the supercell's stability, 4 runs: 1 to 2 s each on 4 vCPUs (AMD EPYC).", "the T-matrix, and the Boltzmann equation in phono3py, 3 runs: 269 to 413 s each on 16 vCPUs (AMD EPYC, Intel Xeon).", "the scattering's phase shifts, for any resonances, 3 runs: 84 to 110 s each on 16 vCPUs (AMD EPYC).", "HSE06 relaxation in VASP (65 atoms): 144 s on 16 vCPUs (AMD EPYC).", "HSE06 force constants in VASP (65 atoms): 957 s on 16 vCPUs (Intel Xeon).", "PBEsol relaxation in VASP (65 atoms): 24 s on 16 vCPUs (Intel Xeon).", "PBEsol force constants in VASP (65 atoms): 204 s on 16 vCPUs (AMD EPYC)."]}